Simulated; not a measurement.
{"formula": "KYGe2Cl8", "space_group": "P-1", "property": "band gap", "method": {"name": "HSE06, without phonons or spin–orbit coupling, but for the values that name the coupling", "program": "dft"}, "notes": ["Coordinates of k are in the reciprocal axes of the conventional cell."], "values": {"band_gap_eV": 4.47, "gap_type": "indirect", "valence_top_at": "zone-boundary point k = (0, 0.5, 0.5)", "conduction_bottom_at": "zone-boundary point k = (0, 0.5, 0)", "least_direct_gap_eV": 4.59, "least_direct_gap_at": "zone-boundary point k = (0.5, 0, 0.5)", "band_gap_with_spin_orbit_eV": 4.46}, "structure": {"cell": {"a": 5.945, "b": 6.673, "c": 8.779, "alpha": 84.95, "beta": 89.04, "gamma": 88.31}, "sites": [["K", "1a", 0, 0, 0], ["Y", "1b", 0, 0, 0.5], ["Ge", "2i", 0.488, 0.4683, 0.2537], ["Cl", "2i", 0.2274, 0.8258, 0.291], ["Cl", "2i", 0.2472, 0.3321, 0.4623], ["Cl", "2i", 0.2769, 0.866, 0.7238], ["Cl", "2i", 0.258, 0.3767, 0.0669]], "relaxed_in": "r²SCAN+rVV10", "starting_structure": "a calculated one from the Alexandria database"}, "ground_state": {"method": "r²SCAN+rVV10", "program": "dft", "energy_above_hull_meV_per_atom": 60, "band_gap_eV": 3.8, "magnetic_order": "none"}, "notes_on_the_results": {"notes": ["The gap with spin–orbit coupling is HSE06's, less the 0.01 eV that the coupling takes from the gap in r²SCAN on this structure."], "on_the_method": {"known_error": "In our tests on ten ionic halides to which it gave 4 to 6 eV, HSE06 was 1.1 to 2.6 eV narrower than the measured band gap."}}, "run_times": {"this_property": ["HSE06 single point with band energies (12 atoms, 18 k-points, bands at 9 k-points): 25 s on 16 vCPUs (Intel Xeon).", "r²SCAN single point (12 atoms, 32 k-points): 9 s on 4 vCPUs (Intel Xeon).", "r²SCAN single point (12 atoms, 120 k-points): 9 s on 16 vCPUs (Intel Xeon).", "r²SCAN single point with band energies, 2 runs (12 atoms, 32 k-points): 11 s (bands at 90 k-points) and 21 s (bands at 104 k-points) on 16 vCPUs (Intel Xeon).", "r²SCAN single point with band energies (12 atoms, 32 k-points, bands at 15 k-points): 19 s on 4 vCPUs (Intel Xeon).", "r²SCAN+SOC single point with band energies (12 atoms, 32 k-points, with a search for the band edges over many further k-points): 25 s on 16 vCPUs (Intel Xeon).", "Together these used 26 vCPU-minutes.", "Of these, the runs added for a study of the band edges with spin–orbit coupling (methods run: r²SCAN, r²SCAN+SOC) used 19 vCPU-minutes.", "A calculation may also rest on runs that weren't added for it."]}}